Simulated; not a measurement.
{"formula": "KLuW2O8", "space_group": "C2/c", "property": "sound speeds, the Debye temperature, and rough estimates of the thermal conductivity", "method": {"name": "Christoffel's equation for sound, starting from the crystal as relaxed in rev-vdW-DF2", "program": "VASP 6.6.1", "run_in": "rev-vdW-DF2", "by_quantity": ["Debye temperature, longitudinal speed of sound, transverse speed of sound: rev-vdW-DF2, from the elastic constants"], "in_general": "The elastic constants, from strained cells in the ground state's own method, give the speeds and the Debye temperature. Cahill's model gives the conductivity of a glass, and Slack's formula a rough one for the crystal, with no scattering calculated and the anharmonicity guessed from Poisson's ratio. In our test on 51 measured crystals, with r²SCAN's elastic constants, Slack's was typically off by a factor of 2.6, either way. The ground state's own program gives the stresses. Our own scripts fit the elastic constants to them, and apply the published formulas."}, "structure": {"cell": {"a": 10.664, "b": 10.276, "c": 7.495, "beta": 130.81}, "sites": [["K", "4e", 0, 0.2021, 0.25], ["Lu", "4e", 0, 0.7728, 0.25], ["W", "8f", 0.198, 0.5001, 0.2347], ["O", "8f", 0.0218, 0.39, 0.9675], ["O", "8f", 0.1247, 0.0852, 0.6875], ["O", "8f", 0.1921, 0.4242, 0.4465], ["O", "8f", 0.2204, 0.1586, 0.1206]], "relaxed_in": "rev-vdW-DF2", "starting_structure": "a measured one from the Crystallography Open Database"}, "values": {"longitudinal_sound_speed_of_a_polycrystal_in_km/s": 4.46, "shear_sound_speed_of_a_polycrystal_in_km/s": 2.22, "Debye_mean_of_the_sound_speeds_in_km/s": 2.44, "highest_sound_speed_in_any_direction_in_km/s": 5.17, "lowest_sound_speed_in_any_direction_in_km/s": 1.18, "acoustic_impedance_of_a_polycrystal_in_MRayl": 33.8, "Debye_temperature_from_the_elastic_constants_in_K": 309, "least_lattice_thermal_conductivity_at_300_K_by_Cahill's_model_in_W/(m_K)": 0.82, "lattice_thermal_conductivity_at_300_K_by_Slack's_formula_in_W/(m_K)": 1.2}, "notes_on_the_results": {"notes": ["Sound, from the elastic constants by VASP's rev-vdW-DF2: in a polycrystal 4.46 km/s lengthwise and 2.22 in shear, from a bulk modulus of 101 GPa, a shear modulus of 37.5 GPa and a density of 7.58 g/cm³. Its acoustic impedance is 33.8 MRayl.", "The three waves' speeds in km/s are 4.17, 2.85 and 1.56 along a; 4.79, 3.03 and 1.18 along b; 4.81, 2.88 and 2.41 along c. Over all directions they range from 1.18 to 5.17.", "Debye temperature: 309 K, from a mean speed of 2.44 km/s, which is over the single crystal's directions and weights the slowest waves most.", "Cahill's model gives 0.82 W/(m K) at 300 K for the conductivity that its lattice would have as a glass, which is roughly the least that it could have.", "Slack's formula gives 1.2 W/(m K) at 300 K, for 24 atoms in the primitive cell and a Grüneisen parameter of 2.01, which is only guessed from Poisson's ratio, 0.33. No scattering of phonons was calculated."]}, "run_times": {"this_calculation": ["The learned potential PET-OMat, finite-difference Hessian to precondition DFT's relaxation, 9 runs (24 atoms): 13 to 17 s each on 4 vCPUs (AMD EPYC), summing to 2.3 min.", "VASP, rev-vdW-DF2 relaxation in a fixed cell for the elastic constants, 9 runs (24 atoms, 60 k-points): from 3.8 min (2 steps) to 19 min (6 steps) on 32 vCPUs, summing to 1.7 h.", "Together these used 54 vCPU-hours."]}}